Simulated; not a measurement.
{"formula": "AgCuBr6", "space_group": "P-1", "property": "relaxed structure and formation energy", "method": {"name": "r²SCAN+rVV10", "program": "dft", "known_error": "On layered crystals in our tests, it missed measured formation enthalpies by 0.08 eV per atom and volumes by 1.9% on average. Its competing phases and elements may have used any of our builds. Put on one zero, their energies agreed within 0.13 meV per atom in nine of ten, but about one magnetic run in fifty ended in another state."}, "notes": ["DFT took every step of the relaxation. No distortion of lower symmetry was looked for, except any that an order of spins or orbitals brings, so the crystal may be unstable against one.", "The hull is built from a list of measured and predicted phases of these elements, in the same method. Most of those were relaxed by a learned potential and then loosely by DFT, which in a few left the potential's cell as it was.", "In our tests the cohesive energies of 22 transition metals missed by 0.4 eV per atom on average, and a compound carries its elements' errors in proportion.", "A label such as Br1 counts that element's sites, in the structure's order.", "The formation energy is relative to fcc Ag, fcc Cu and solid Br₂.", "Our list of phases has no other structure of this formula, so none was compared.", "r²SCAN binds monovalent Cu in halides too weakly against divalent Cu and the metal, by 0.3 to 0.5 eV for each Cu atom in our tests against measurement. So it makes the real CuCl, CuBr and CuI unstable, and halides with less Cu too stable.", "A non-collinear magnetic order, of which none was calculated, may be lower.", "Its gap is called direct or indirect in the zone of the magnetic cell, which is twice as large as the crystal's primitive cell and folds its bands.", "Without a U, the gap in r²SCAN+rVV10 of a compound with moments on an open d shell can be several times too narrow.", "r²SCAN+rVV10 can choose the wrong magnetic order, or give one to a crystal that really has none."], "caution": "Some of these results are doubtful; see the notes after them.", "structure": {"cell": {"a": 6.454, "b": 7.089, "c": 7.183, "alpha": 121.12, "beta": 107.05, "gamma": 102.38}, "sites": [["Ag", "1a", 0, 0, 0], ["Cu", "1c", 0, 0.5, 0], ["Br", "2i", 0.0576, 0.1904, 0.5457], ["Br", "2i", 0.3055, 0.4424, 0.2223], ["Br", "2i", 0.3159, 0.8482, 0.1023]], "relaxed_in": "r²SCAN+rVV10", "before_relaxation": {"source": "a calculated one from the Alexandria database", "space_group": "P-1", "cell": {"a": 7.017, "b": 7.333, "c": 7.661, "alpha": 98.48, "beta": 97.7, "gamma": 113.31}, "sites": [["Ag", "1a", 0, 0, 0], ["Cu", "1c", 0, 0.5, 0], ["Br", "2i", 0.0675, 0.1192, 0.4094], ["Br", "2i", 0.2589, 0.3977, 0.1261], ["Br", "2i", 0.2799, 0.8311, 0.028]]}}, "values": {"formation_energy_eV_per_atom": -0.21, "energy_above_hull_meV_per_atom": 64, "cohesive_energy_eV_per_atom": 2.23, "band_gap_eV": 0.33, "gap_is_direct": false, "least_direct_gap_eV": 0.43, "density_g_per_cm3": 4.49, "volume_Å3_per_atom": 30.08, "magnetic_order": "antiferromagnetic", "kind_of_order_is_decided_in_this_method": true, "net_moment_μB_per_formula_unit": 0.0, "dimensions_of_bonding": 2, "is_polar": false, "nearest_neighbours_Å": {"Br–Br": 2.3, "Cu–Br": 2.4, "Ag–Br": 2.57}, "neighbours": {"Ag": "6 Br (2 at 2.57, 2 at 2.60 and 2 at 3.28 Å) [AgBr₆ octahedron, uneven bonds, angles 83 to 97°]", "Cu": "6 Br (2 at 2.40, 2 at 2.42 and 2 at 3.04 Å) [CuBr₆ octahedron, uneven bonds, angles 86 to 94°]", "Br1": "1 Br at 2.30 Å, 1 Cu at 3.04 Å and 1 Ag at 3.28 Å", "Br2": "1 Cu at 2.40 Å and 1 Ag at 2.57 Å (Cu–Br–Ag 91°)", "Br3": "1 Cu at 2.42 Å and 1 Ag at 2.60 Å (Cu–Br–Ag 90°)"}, "shortest_distances_of_other_pairs_Å": {"Ag–Cu": 3.54}, "lowest_mixture_of_other_formulas": [{"formula": "CuBr2", "space_group": "C2/m", "share_of_atoms": 0.375, "formation_energy_eV_per_atom": -0.422, "structure_is_from": "the Materials Project"}, {"formula": "Br2", "share_of_atoms": 0.333}, {"formula": "Ag3Br4", "space_group": "C2/m", "share_of_atoms": 0.292, "formation_energy_eV_per_atom": -0.397, "structure_is_by_analogy": true}], "energy_above_that_mixture_meV_per_atom": 64}, "notes_on_the_results": {"notes": ["The crystal's relaxation moved far from the starting structure.", "Through its 6 Br, Ag shares edges with 2 Cu, and corners with 2 Cu. Through its 6 Br, Cu shares edges with 2 Ag, and corners with 2 Ag.", "The strongest bonds, judged by their lengths, form layers, and the shortest contact between those is Br–Br at 3.57 Å.", "Started from a learned potential's guess instead, DFT relaxes the crystal into another form, which isn't clearly lower."]}, "run_times": {"relaxation_and_ground_state": ["The learned potential PET-MAD, first guess at the structure, which DFT may not use (8 atoms): 20 s on 4 vCPUs (AMD EPYC).", "r²SCAN+rVV10 single point, 50 runs (spin-polarised): from 6 s (8 atoms, 80 k-points, light settings) to 28 s (16 atoms, 48 k-points, light settings) on 16 vCPUs, summing to 11 min.", "r²SCAN+rVV10 single point, 2 runs (8 atoms, 80 k-points, light settings): 13 to 16 s each on 4 vCPUs (Intel Xeon).", "r²SCAN+rVV10 relaxation, 16 runs: from 11 s (8 atoms, 64 k-points, spin-polarised, 2 steps) to 3.3 min (8 atoms, 120 k-points, spin-polarised, 21 steps) on 16 vCPUs, summing to 22 min.", "r²SCAN+rVV10 single point with band energies, 2 runs (16 atoms, 224 k-points, spin-polarised): 3.0 min (bands at 75 k-points) and 4.2 min (bands at 177 k-points) on 16 vCPUs (Intel Xeon).", "Together these used 11 vCPU-hours."]}}